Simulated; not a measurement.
{"formula": "MgCdZn2Te4", "space_group": "I-42m", "property": "point defect", "of": {"defect": "Li on Mg's site"}, "method": {"name": "r²SCAN+rVV10 supercell at one k-point, searched from several starting structures in PBEsol, corrected for its size, and set against HSE06's band edges", "program": "VASP 6.6.1, with our DFT code for the band edges and the permittivity, and pydefect 0.10.1 for the correction", "known_error": "Twenty-four acceptors' levels were 0.26 eV from measured ones on average, and mostly too deep; formation energies were 0.5 eV off for Schottky and Frenkel pairs, nearly all in halides, and a like calculation of neutral oxygen vacancies was 0.8 eV off."}, "notes": ["Charges from +1 to −1 were calculated, in a supercell of 48 atoms whose images lie 11.7 Å apart. There, at one mean-value k-point, away from Γ, VASP relaxed nine defect structures with PBEsol, and then, with r²SCAN+rVV10, the best at each charge that the defect held. A relaxation stops, often at its first step in the second functional, once it is predicted to gain under 4 meV more in the first or 8 meV in the second, and that gain is counted. One that runs out of steps may have up to 50 meV left. The size correction (after Kumagai and Oba) uses a static permittivity of 9.5 to 9.6 by axis.", "Only the nearest neighbours are listed, so longer bonds may be left out.", "The remaining notes are on the crystal's structure and ground state.", "The gap in r²SCAN+rVV10 is typically 20 to 30% too narrow, by our tests.", "With spin–orbit coupling a gap in r²SCAN+rVV10 is usually too narrow, so it needn't be nearer the real one than the gap without."], "structure": {"cell": {"a": 6.249, "c": 12.684}, "sites": [["Mg", "2a", 0, 0, 0], ["Cd", "2b", 0, 0, 0.5], ["Zn", "4d", 0, 0.5, 0.25], ["Te", "8i", 0.2469, 0.2469, 0.134]], "relaxed_in": "r²SCAN+rVV10", "starting_structure": "a calculated one from the Alexandria database"}, "values": {"host_band_gap_eV": 2.24, "stable_charges": [0, -1], "transition_levels": [{"charges": "0/-1", "above_valence_band_eV": 0.07, "below_conduction_band_eV": 2.17, "kind": "shallow acceptor"}], "formation_energy_with_fermi_level_at_valence_band_top_eV": {"+1": 1.15, "0": 1.05, "-1": 1.13}, "formation_energy_with_fermi_level_in_mid_gap_eV": 0.01, "growth_for_these_energies": {"favours_the_defect": "most", "chemical_potentials_from_elements_at_0_K_eV": {"Li": -1.72, "Mg": -1.97}, "in_equilibrium_with": ["the phases into which the crystal would decompose, in its place", "solid MgTe from the Materials Project", "solid Li₂Te from the Materials Project", "solid MgTe₂ from the Materials Project"]}}, "ground_state": {"method": "r²SCAN+rVV10", "program": "our DFT code", "energy_above_hull_meV_per_atom": 17, "magnetic_order": "none"}, "notes_on_the_results": {"notes": ["Aligned by the mean electrostatic potential, HSE06's valence-band top lies 0.25 eV below r²SCAN+rVV10's, and its conduction-band bottom 0.18 eV above r²SCAN+rVV10's, whose gap is 1.81 eV with the supercell's settings. These values leave out spin–orbit coupling, which narrows the ground state's gap by 0.27 eV. Unless it is said below, a deep level stays put while those edges move, so its depth changes by that edge's shift.", "The level (0/−1) is shallow: no deeper state of its hole was found by a search that began in PBEsol, and a hydrogen-like model with a calculated band mass of 0.5 free-electron masses binds it by roughly 0.074 eV. No positive state was found to be stable in the gap (though the crossing (+1/−1) lies only 0.01 eV inside the valence band).", "At a charge of −1, it has 4 Te at 2.68 Å, where Mg had 4 Te at 2.77 Å.", "At a charge of +1 it or the atoms near it can rearrange, but the best such structure that was found misses being stable by 0.09 eV where it comes nearest: it has 4 Te at 2.58 to 2.77 Å, where Mg had 4 Te at 2.77 Å, and lies 0.5 Å off the site, and 2 Te atoms have moved 0.8 Å off their sites, and two Te have formed a bond of 2.88 Å.", "These energies put the crystal 17 meV per atom above its competing phases of other formulas, which is within the functional's error, so it is taken as level with them, which narrows the chemical potentials' range or fixes them.", "With the Fermi level less than 1.11 eV below the conduction-band bottom its energy is below zero, so it would form until it had pushed the Fermi level back."]}, "run_times": {"this_property": ["Our DFT code, r²SCAN single point, 2 runs (8 atoms): 4 s (36 k-points) and 11 s (147 k-points) on 4 vCPUs.", "Our DFT code, r²SCAN single point with band energies, 2 runs (8 atoms, 36 k-points): 6 s (bands at 17 k-points) and 15 s (bands at 39 k-points) on 4 vCPUs (AMD EPYC).", "Our DFT code, HSE06 single point with band energies (8 atoms, 75 k-points, bands at 3 k-points): 95 s on 16 vCPUs (AMD EPYC).", "Our DFT code, r²SCAN single point with band energies (8 atoms, 75 k-points, bands at 4 k-points): 10 s on 4 vCPUs (AMD EPYC).", "Our DFT code, r²SCAN DFPT Γ-point phonons, permittivity and Born charges with their ground state (8 atoms, 75 k-points, 6×6×6 k-mesh for the density and further k-points of its own for the field's response): 44 s on 16 vCPUs (AMD EPYC).", "pydefect, finite-size charge corrections, 8 runs: 2 to 3 s each on 4 vCPUs (AMD EPYC), summing to 18 s.", "Its runs, timed or not, include those on the perfect crystal, and any on an element, but not those behind its hull of competing phases."]}}